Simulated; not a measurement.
{"formula": "K3Ag2HP4O14", "space_group": "P-1", "property": "relaxed structure and formation energy", "method": {"name": "r²SCAN", "program": "dft", "known_error": "On oxides and halides in our tests, it missed measured formation enthalpies by 0.07 eV per atom and volumes by 1% on average. Its competing phases and elements may have used any of our builds. Put on one zero, their energies agreed within 0.13 meV per atom in nine of ten, but about one magnetic run in fifty ended in another state."}, "notes": ["A learned potential took the relaxation's first steps, and DFT finished it. No distortion of lower symmetry was looked for, except any that an order of spins or orbitals brings, so the crystal may be unstable against one.", "The hull is built from a list of measured and predicted phases of these elements, in the same method. Most of those were relaxed by a learned potential and then loosely by DFT, which in a few left the potential's cell as it was.", "In our tests the cohesive energies of 22 transition metals missed by 0.4 eV per atom on average, and a compound carries its elements' errors in proportion.", "A label such as K1 counts that element's sites, in the structure's order.", "The formation energy is relative to bcc K, fcc Ag, H₂ molecules, black P (measured enthalpies usually start from red P or else from white P, which lies higher) and O₂ molecules.", "Our list of phases has no other structure of this formula, so none was compared.", "Its gap is called direct or indirect in the zone of the magnetic cell, which is twice as large as the crystal's primitive cell and folds its bands.", "r²SCAN can choose the wrong magnetic order, or give one to a crystal that really has none."], "caution": "Some of these results are doubtful; see the notes after them.", "values": {"formation_energy_eV_per_atom": -1.991, "energy_above_hull_meV_per_atom": 2, "cohesive_energy_eV_per_atom": 4.66, "band_gap_eV": 0.97, "gap_is_direct": false, "least_direct_gap_eV": 0.98, "density_g_per_cm3": 3.22, "volume_Å3_per_atom": 14.65, "magnetic_order": "antiferromagnetic", "kind_of_order_is_decided_in_this_method": true, "net_moment_μB_per_formula_unit": 0.0, "dimensions_of_bonding": 3, "is_polar": false, "nearest_neighbours_Å": {"H–O": 1.2, "P–O": 1.5, "Ag–O": 2.13, "K–O": 2.73}, "neighbours": {"K1": "6 O (2 at 2.73, 2 at 2.77 and 2 at 2.78 Å) [4 more O at 3.42 to 3.49 Å]", "K2": "9 O at 2.85 to 3.03 Å", "Ag": "5 O (4 at 2.13 to 2.16 and 1 at 2.54 Å) [AgO₅ square pyramid]", "H": "2 O at 1.20 Å (180° apart)", "P1 and P2": "4 O at 1.50 to 1.63 Å", "O1 and O3": "1 P at 1.52 Å, 1 Ag at 2.13 Å (P–O–Ag 122 to 123°) and 1 K at 2.73 to 2.77 Å", "O2 and O4": "1 P at 1.54 Å, 1 Ag at 2.15 to 2.16 Å (P–O–Ag 123 to 124°) and 3 K at 2.85 to 3.03 Å", "O5": "1 P at 1.50 Å, 1 Ag at 2.54 Å (P–O–Ag 128°) and 3 K (1 at 2.86 and 2 at 2.87 Å)", "O6": "1 H at 1.20 Å, 1 P at 1.53 Å and 1 K at 2.78 Å", "O7": "2 P at 1.62 and 1.63 Å (126° apart)"}, "shortest_distances_of_other_pairs_Å": {"K–K": 3.48, "K–Ag": 3.66}, "lowest_mixture_of_other_formulas": [{"formula": "KPO3", "space_group": "P2_1/c", "share_of_atoms": 0.521, "formation_energy_eV_per_atom": -2.45, "structure_is_from": "the Materials Project"}, {"formula": "Ag2PO4", "space_group": "Fddd", "share_of_atoms": 0.292, "formation_energy_eV_per_atom": -1.335, "structure_is_by_analogy": true}, {"formula": "KH2PO4", "space_group": "Fdd2", "share_of_atoms": 0.167, "formation_energy_eV_per_atom": -1.964, "structure_is_from": "the Materials Project"}, {"formula": "O2", "space_group": "C2/m", "share_of_atoms": 0.021, "formation_energy_eV_per_atom": -0.028, "structure_is_from": "the Materials Project"}], "energy_above_that_mixture_meV_per_atom": 2}, "structure": {"cell": {"a": 5.531, "b": 5.638, "c": 13.016, "alpha": 88.28, "beta": 79.4, "gamma": 62.04}, "sites": [["K", "1a", 0, 0, 0], ["K", "2i", 0.2026, 0.1467, 0.4417], ["Ag", "2i", 0.0169, 0.2518, 0.7271], ["H", "1e", 0.5, 0.5, 0], ["P", "2i", 0.4176, 0.5305, 0.6508], ["P", "2i", 0.4343, 0.3121, 0.8549], ["O", "2i", 0.2514, 0.8696, 0.1739], ["O", "2i", 0.2628, 0.6255, 0.3827], ["O", "2i", 0.2735, 0.1626, 0.8411], ["O", "2i", 0.2857, 0.3635, 0.6192], ["O", "2i", 0.293, 0.8115, 0.6154], ["O", "2i", 0.3436, 0.4482, 0.965], ["O", "2i", 0.3514, 0.5577, 0.7783]], "relaxed_in": "r²SCAN", "before_relaxation": {"source": "a calculated one from the Open Quantum Materials Database", "space_group": "P-1", "cell": {"a": 5.48, "b": 5.625, "c": 12.755, "alpha": 89.32, "beta": 78.85, "gamma": 62.21}, "sites": [["K", "1a", 0, 0, 0], ["K", "2i", 0.2032, 0.1491, 0.4353], ["Ag", "2i", 0.0132, 0.2525, 0.7288], ["H", "1e", 0.5, 0.5, 0], ["P", "2i", 0.4187, 0.5262, 0.6518], ["P", "2i", 0.4359, 0.296, 0.8584], ["O", "2i", 0.2448, 0.8919, 0.174], ["O", "2i", 0.2563, 0.632, 0.3853], ["O", "2i", 0.2798, 0.1398, 0.8413], ["O", "2i", 0.2891, 0.3564, 0.6164], ["O", "2i", 0.2933, 0.8095, 0.619], ["O", "2i", 0.3417, 0.4318, 0.9733], ["O", "2i", 0.351, 0.5473, 0.7837]]}}, "notes_on_the_results": {"notes": ["Through its 5 O, Ag shares corners with 5 P. Through its 4 O, P1 shares corners with 3 Ag and 1 P (P–O–P 126°). Through its 4 O, P2 shares corners with 2 Ag and 1 P (P–O–P 126°). That count leaves out K.", "Without a U, the gap in r²SCAN of a compound with moments on an open d shell can be several times too narrow."]}, "run_times": {"relaxation_and_ground_state": ["The learned potential PET-MAD, first guess at the structure, which DFT may not use (24 atoms): 12 s on 4 vCPUs (AMD EPYC).", "r²SCAN single point, 27 runs: from 6 s (24 atoms, 40 k-points, light settings) to 69 s (48 atoms, 72 k-points, spin-polarised) on 16 vCPUs, summing to 9.9 min.", "r²SCAN relaxation, 2 runs (spin-polarised, 7 steps): 49 s (24 atoms, 60 k-points) and 90 s (48 atoms, 30 k-points) on 16 vCPUs (Intel Xeon).", "r²SCAN single point with band energies, 2 runs (48 atoms, 72 k-points, spin-polarised): 2.5 min (bands at 86 k-points) and 5.3 min (bands at 129 k-points) on 16 vCPUs (Intel Xeon).", "Together these used 5.4 vCPU-hours."]}}